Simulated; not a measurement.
{"reaction": "[Cd(C₂H₇NO)(H₂O)₄]²⁺ + H₂O ⇌ [Cd(C₂H₇NO)(OH)(H₂O)₄]⁺ + H⁺", "what": "Loss of a proton from Cd(II) with 1 × ethanolamine, at a net charge of +2", "ligand": {"name": "ethanolamine", "as_a_neutral_molecule": "C₂H₇NO", "SMILES_without_its_movable_protons,_and_with_its_donors_numbered": "[NH2:1]CC[O-:2]"}, "about": "An equilibrium in water at 25 °C and infinite dilution, of the sort that decides what wet etches, cleans and polishes dissolve and keep in solution. A complex here has one central atom, and is given in its lowest form found, with whatever number of bound waters that has. Ions and ligands are crossed to fill series, so many of these species would really precipitate, polymerise or react further, or form too slowly to be seen, and none of that is considered.", "series": ["Loss of a proton from M(II) with 1 × ethanolamine, at a net charge of +2", "Loss of a proton from Cd(II) with 1 × L, at a net charge of +2", "Loss of a proton from Cd(II) with n × ethanolamine, at a net charge of +2", "Loss of a proton from Cd(II) with 1 × ethanolamine, at a net charge of q"], "method": {"solvent": "There are two models of the water, both inside a continuum. The fuller one gives each solute 12 explicit outer waters, beyond any that are bound to its centre. The other has no outer waters. The continuum has no hydrogen bonds, and hydrates small or highly charged ions too weakly, so without outer waters a reaction that neutralises charge is often too favourable by many powers of ten.", "structures": "The learned potential OrbMol-v2, with a cheap continuum and corrections from DFT, searched the number of bound waters, the donors, the protons' places, the shape and the conformation. The lowest forms were then relaxed in B3LYP-D4 by PySCF, in C-PCM water with SMD's radii, with def2-SVP on H to F, def2-TZVP on heavier atoms (less the main groups' f functions), and diffuse functions on N, chalcogens and halogens. They were ranked by their free energy in ωB97M-V, the main method, less 8 kJ/mol for each bound water, which is our estimate of its gain from outer waters. The lowest was given outer waters, as were any close second and any likely form with one or two more bound waters, which may last only among outer ones. The lowest of those was then taken, by that method and the potential's vibrations, or by DFT's own where those were in doubt. It's used in every method. The model with no outer waters uses the form from which that cluster was begun, which needn't be its own lowest. Except under its clusters, a species is described below as it is with no outer waters.", "outer_waters": "The learned potential searched about 250 arrangements of the outer waters on that form, and B3LYP-D4 relaxed the whole of the likeliest cluster in which the solute keeps its protons and ligands. Its vibrations are from one-sided differences of DFT's forces, less the potential's estimate of their anharmonic error. A solute X has the chemical potential of X(H₂O)₁₂, less that of (H₂O)₁₂ at a twelfth of the liquid's concentration. One minimum so stands for the liquid's many arrangements. Bound waters may come off as it relaxes, which leaves more than 12 outer ones, and those further ones are subtracted at water's own chemical potential. The solute's conformation isn't searched again among the waters, so it may keep an inner hydrogen bond that they would really open. A free ligand, or an ion with only water's ligands, usually has the mean of two or three independent searches. Any CCSD(T) value with outer waters is ωB97M-V's, plus what CCSD(T) changes in the reaction without them, in which each proton is for this counted as H₃O⁺ less H₂O. There is none if a species has another form among the waters.", "free_energies": "All methods share the terms for nuclear motion: a rigid rotor with B3LYP-D4's unscaled harmonic vibrations, from differences of its forces, with Grimme's free-rotor entropy for modes under about 100 cm⁻¹. Small imaginary wavenumbers, which waters' nearly free turns often give, count as real. The terms include the spin's multiplicity and the symmetry number, which for a complex and its clusters is that of its donors on the nearest ideal polyhedron, halved if it's chiral and its ligand isn't. A linear complex has the whole molecule's, if that is larger. Other forms, conformers and orbital degeneracy aren't counted. Solutes are at 1 mol/L, and water is the pure liquid.", "energies": "Final energies are single points by PySCF, in the def2-TZVPD basis with density fitting, in SMD's continuum of water at 25 °C, with SMD18's radii for Br and I and at least 2 Å for each metal. Elements past Kr have def2's scalar-relativistic core potentials, and there is no other relativity, no spin–orbit coupling and no counterpoise correction. The second continuum is C-PCM, with 1.2 times the van der Waals radii (1.32 Å for H, and at least 2.4 Å for metals) and no surface tensions. The values in a vacuum are on the same structures. There most ions with two or more negative charges don't bind their last electrons, which only the basis holds in. CCSD(T) is a composite estimate of its basis limit in a vacuum, with ωB97M-V's solvation energy added: Hartree–Fock in quadruple zeta, MP2's correlation extrapolated from triple and quadruple zeta (both by PySCF), and Psi4's DLPNO-CCSD(T) less its local MP2 in triple zeta, with its normal cut-offs, but for a tight one on pairs and looser ones on triples. The bases are jun-cc-pV(n+d)Z for H, B to F and Al to Cl, cc-pwCVnZ for the d block, and aug-cc-pwCVnZ less its highest diffuse shell for the heavier p block, with core potentials from Cu on. The d block's outer cores and the heavier p block's d shells are correlated, and other cores are frozen. On 14 small reactions of ours, the local approximation was 0.014 eV (0.6% of their mean size) from canonical CCSD(T) on average, and at most 0.04 eV (3%), and bound every complex a little too weakly.", "water": "With outer waters, a water molecule's chemical potential is the step from (H₂O)₁₂ to (H₂O)₁₃, by the means of about 16 searches of each. Without them, it's that of one molecule in the continuum, at 55.34 mol/L.", "protons": "With outer waters, the proton's chemical potential is calculated, as the step from (H₂O)₁₂ to H⁺(H₂O)₁₂. Without them it isn't calculated: its hydration free energy is −1112.5 kJ/mol, which Tissandier and colleagues derived from measurements (as given by Kelly, Cramer and Truhlar, J. Phys. Chem. B 111, 408).", "properties": "Charges, spins and Wiberg's bond orders are of ωB97M-V's orbitals in SMD, in intrinsic atomic orbitals that are built on the free atoms' Hartree–Fock orbitals. The frontier levels are that calculation's too, where the lowest empty one is often a diffuse state, and the dipole is about the centre of mass.", "tests": "Of 464 species that were searched again with twice the starts, 13 came out over 14 kJ/mol lower with outer waters, which is 2.5 powers of ten in a constant, and 13 as much higher. The largest fall was 25 kJ/mol. Of 925 searches of outer waters on ions that had several, 1 ended over 25 kJ/mol above their middle one, or the lower of two. Such a stray is left out, but wouldn't be noticed in a complex with a ligand, which nearly always has only one. In 189 reactions with no outer waters, ωB97M-V/def2-QZVPPD was 2.9 kJ/mol from the main method on average (4.2% of their free energies' mean size). In 189 reactions with no outer waters, ωB97M-V by Psi4 was 0.9 kJ/mol from the main method on average (1.3% of their free energies' mean size).", "runs": "The runs below include those on rival forms, whose warnings needn't apply to the forms that are used."}, "results": [{"model": "with 12 outer waters", "equation": "[Cd(C₂H₇NO)(H₂O)₄]²⁺ + H₂O ⇌ [Cd(C₂H₇NO)(OH)(H₂O)₄]⁺ + H⁺", "known_error": "Against 183 pKa values of complexes and oxoacids that were measured, or follow from measured constants, ωB97M-V's values with 12 outer waters were 1.6 powers of ten off on average (26% of their mean size), with a mean error of −0.3. The other methods' average misses were: PBE0-D3(BJ) 2.2, r²SCAN-D4 2.6, CCSD(T) 2.1 (on 81). Between like-charged cases that differ only in the ion or the ligand, the 1548 changes were off by 55% of their measured mean size, and 90% of the 1221 of a power of ten or more had the right sign. Within one oxidation state, the 563 changes were off by 80% of their measured mean size, and 85% of the 362 of a power of ten or more had the right sign. The check of ωB97M-V, whose marks were 2 powers of ten, 50% and 85%, was missed. For the 27 with this case's charges, the mean error was −0.4, with a standard deviation of 1.6. For the 7 with this ion, the mean error was −0.4, with a standard deviation of 1.8. Too few have this ligand to give an error for those.", "scatter": "Independent searches of one solute's outer waters scatter by about 6 kJ/mol, which here is a standard deviation of about 1.4 in the value.", "pKa": {"ωB97M-V": 10.0, "PBE0-D3(BJ)": 9.3, "r²SCAN-D4": 7.9, "CCSD(T)": 10.8}, "agreement": "The 4 methods agree in sign, and span 2.9, or 29% of ωB97M-V's value. They share the structures and the model of the water, whose errors aren't in that spread."}, {"model": "with no outer waters", "equation": "[Cd(C₂H₇NO)(H₂O)₄]²⁺ + H₂O ⇌ [Cd(C₂H₇NO)(OH)(H₂O)₄]⁺ + H⁺", "known_error": "Against 184 pKa values of complexes and oxoacids that were measured, or follow from measured constants, ωB97M-V's values with no outer waters were 3.7 powers of ten off on average (61% of their mean size), with a mean error of −1.6. The other methods' average misses were: PBE0-D3(BJ) 3.7, r²SCAN-D4 3.6, LC-ωPBE-D3(BJ) 3.8, CCSD(T) 4.3 (on 98). Between like-charged cases that differ only in the ion or the ligand, the 1583 changes were off by 91% of their measured mean size, and 87% of the 1256 of a power of ten or more had the right sign. Within one oxidation state, the 564 changes were off by 118% of their measured mean size, and 85% of the 363 of a power of ten or more had the right sign. The check of ωB97M-V, whose marks were 2 powers of ten, 50% and 85%, was missed. For the 27 with this case's charges, the mean error was −3.1, with a standard deviation of 2.6. For the 7 with this ion, the mean error was +0.0, with a standard deviation of 1.5. Too few have this ligand to give an error for those.", "pKa": {"ωB97M-V": 10.8, "PBE0-D3(BJ)": 12.7, "r²SCAN-D4": 10.5, "LC-ωPBE-D3(BJ)": 14.2, "CCSD(T)": 13.2}, "agreement": "The 5 methods agree in sign, and span 3.7, or 34% of ωB97M-V's value. They share the structures and the model of the water, whose errors aren't in that spread.", "in_another_continuum": {"ωB97M-V in C-PCM": 8.6}}], "free_energy's_parts_kJ_per_mol": {"ωB97M-V energy in a vacuum": 659.0, "ωB97M-V SMD solvation": 529.3, "the protons' cited hydration": -1112.5, "B3LYP-D4 nuclear motion, with spin and symmetry": -13.9, "total with no outer waters": 61.8, "ωB97M-V change to the model with outer waters": -4.6, "total with 12 outer waters": 57.3}, "species": [{"species": "[Cd(C₂H₇NO)(H₂O)₄]²⁺", "spin": "singlet", "coordination_number": 6, "shape": "octahedral", "opposite_each_other": ["H₂O and H₂O", "H₂O and alcohol OH of C₂H₇NO", "H₂O and amine N of C₂H₇NO"], "bonds_to_the_centre": [{"donor": "amine N of C₂H₇NO", "B3LYP-D4_lengths_Å": [2.284], "ωB97M-V_bond_orders": [0.2]}, {"donor": "alcohol OH of C₂H₇NO", "B3LYP-D4_lengths_Å": [2.423], "ωB97M-V_bond_orders": [0.08]}, {"donor": "H₂O", "B3LYP-D4_lengths_Å": [2.334, 2.342, 2.374, 2.374], "ωB97M-V_bond_orders": [0.11, 0.1, 0.09, 0.09]}], "ωB97M-V_charges_e": {"Cd": 1.57, "C₂H₇NO": 0.18, "H₂O, on average": 0.06}, "the_ligands'_movable_protons_are_on": {"alcohol O, bound to the centre": 1}, "most_positive_proton": {"on": "O", "ωB97M-V_charge_e": 0.434, "B3LYP-D4_bond_length_Å": 0.971}, "ωB97M-V_levels_eV": {"highest filled": -10.677, "lowest empty": 0.304}, "ωB97M-V_dipole_D": 4.14, "ωB97M-V_SMD_solvation_energy_kJ_per_mol": -847.2, "CCSD_T1_diagnostic": 0.01, "B3LYP-D4_zero_point_energy_kJ_per_mol": 514.9, "symmetry_number": 1, "searched": {"relaxations by the learned potential": 528, "constitutions ranked by DFT": 60, "forms that DFT began to relax": 13}, "other_forms": [{"form": "[Cd(C₂H₇NO)(H₂O)₅]²⁺", "spin": "singlet", "shape": "octahedral", "donors": {"amine N of C₂H₇NO": 1, "H₂O": 5}, "the_ligands'_movable_protons_are_on": {"alcohol O": 1}, "free_energy_above_it_with_no_outer_waters_kJ_per_mol": {"ωB97M-V": 17.5, "PBE0-D3(BJ)": 15.0, "r²SCAN-D4": 12.9, "LC-ωPBE-D3(BJ)": 21.5}}, {"form": "[Cd(C₂H₇NO)(H₂O)₃]²⁺", "spin": "singlet", "shape": "trigonal bipyramidal", "donors": {"amine N of C₂H₇NO": 1, "alcohol OH of C₂H₇NO": 1, "H₂O": 3}, "the_ligands'_movable_protons_are_on": {"alcohol O, bound to the centre": 1}, "free_energy_above_it_with_no_outer_waters_kJ_per_mol": {"ωB97M-V": 10.8, "PBE0-D3(BJ)": 8.1, "r²SCAN-D4": 14.1, "LC-ωPBE-D3(BJ)": 6.8}}], "B3LYP-D4_harmonic_wavenumbers_cm⁻¹": "41i 36 38 42 56 64 67 72 79 84 93 109 116 169 201 223 256 259 295 301 351 378 398 402 410 414 480 482 496 506 513 606 871 886 999 1013 1070 1092 1166 1229 1288 1324 1391 1438 1454 1470 1574 1575 1576 1582 1584 3044 3059 3106 3121 3484 3556 3748 3750 3753 3753 3784 3824 3824 3830 3830", "B3LYP-D4_atoms_Å": "Cd 0.000 0.000 0.000; N 2.273 -0.212 -0.054; C 2.909 1.041 0.410; C 2.242 1.552 1.674; O 0.854 1.795 1.384; H 2.587 -0.442 -0.999; H 2.552 -0.996 0.542; H 2.806 1.789 -0.390; H 3.983 0.898 0.608; H 2.326 0.808 2.484; H 2.728 2.485 1.997; O -0.055 1.413 -1.907; O -0.293 -1.404 1.892; O -2.168 0.764 0.409; O -0.869 -1.765 -1.271; H -0.391 -0.901 2.717; H -2.449 0.594 1.323; H 0.086 2.344 -1.672; H -1.776 -1.591 -1.570; H 0.364 1.938 2.208; H -2.253 1.725 0.291; H -0.912 1.396 -2.363; H -0.361 -1.925 -2.084; H -1.091 -1.954 1.835", "forms_compared_with_outer_waters": {"about": "Each is from its own search, and as DFT left it. Their free energies are by ωB97M-V and the learned potential's vibrations, and are unsure by about 10 kJ/mol. ", "forms": [{"form": "[Cd(C₂H₇NO)(H₂O)₄]²⁺", "spin": "singlet", "shape": "octahedral", "donors": {"amine N of C₂H₇NO": 1, "alcohol OH of C₂H₇NO": 1, "H₂O": 4}, "the_ligands'_movable_protons_are_on": {"alcohol O, bound to the centre": 1}, "free_energy_kJ_per_mol": 0}, {"form": "[Cd(C₂H₇NO)(H₂O)₅]²⁺", "spin": "singlet", "shape": "octahedral", "donors": {"amine N of C₂H₇NO": 1, "H₂O": 5}, "the_ligands'_movable_protons_are_on": {"alcohol O": 1}, "free_energy_kJ_per_mol": 13}]}, "its_clusters_with_outer_waters": [{"hydrogen_bonds_given_to_the_outer_waters": 10, "hydrogen_bonds_taken_from_them": 5, "ωB97M-V_charge_on_them_e": 0.38, "B3LYP-D4_bonds_to_the_centre_Å": {"amine N of C₂H₇NO": [2.292], "alcohol OH of C₂H₇NO": [2.451], "H₂O": [2.333, 2.341, 2.374, 2.391]}, "ωB97M-V_chemical_potential_less_that_with_no_outer_waters_kJ_per_mol": -17.9}], "the_first_cluster's_B3LYP-D4_atoms_Å": "Cd 0.000 0.000 0.000; N 2.209 -0.558 -0.244; C 3.067 0.614 0.019; C 2.645 1.327 1.292; O 1.279 1.741 1.157; H 2.375 -0.914 -1.187; H 2.427 -1.310 0.418; H 2.978 1.301 -0.836; H 4.127 0.326 0.112; H 2.741 0.658 2.162; H 3.291 2.206 1.452; O 0.047 1.279 -2.000; O -0.193 -1.210 2.053; O -1.955 1.082 0.671; O -1.213 -1.692 -1.071; H -0.734 -0.654 2.662; H -2.023 0.956 1.648; H 0.288 2.196 -1.729; H -2.096 -1.304 -1.275; H 0.920 2.051 2.030; H -1.956 2.065 0.526; H -0.839 1.341 -2.450; H -0.789 -1.960 -1.934; H -0.726 -2.020 1.851; O -0.755 4.992 2.446; H -1.149 5.679 3.004; H -0.008 5.424 1.952; O -3.480 -0.175 -1.198; H -3.121 0.303 -0.410; H -4.401 -0.398 -0.998; O -1.463 -3.394 1.063; H -1.456 -2.907 0.204; H -2.400 -3.527 1.274; O 2.396 -2.121 2.452; H 2.334 -3.064 2.659; H 1.463 -1.811 2.409; O 1.798 -0.273 -3.405; H 1.211 0.390 -2.965; H 2.004 0.098 -4.276; O -1.670 0.685 3.353; H -2.305 0.650 4.083; H -1.048 1.432 3.544; O 0.657 3.654 -0.705; H -0.295 3.776 -0.482; H 0.965 3.015 -0.018; O 0.180 2.657 3.437; H 0.765 2.794 4.197; H -0.159 3.555 3.181; O 1.236 5.905 0.843; H 2.130 5.841 1.214; H 1.164 5.149 0.212; O -2.382 1.388 -3.158; H -2.402 0.942 -4.018; H -2.902 0.808 -2.551; O 0.103 -2.402 -3.290; H 0.734 -1.650 -3.431; H -0.439 -2.435 -4.093; O -1.919 3.760 0.307; H -1.665 4.262 1.120; H -2.700 4.204 -0.058"}, {"species": "[Cd(C₂H₇NO)(OH)(H₂O)₄]⁺", "spin": "singlet", "coordination_number": 6, "shape": "octahedral", "opposite_each_other": ["H₂O and H₂O", "H₂O and OH", "H₂O and amine N of C₂H₇NO"], "bonds_to_the_centre": [{"donor": "amine N of C₂H₇NO", "B3LYP-D4_lengths_Å": [2.333], "ωB97M-V_bond_orders": [0.17]}, {"donor": "OH", "B3LYP-D4_lengths_Å": [2.213], "ωB97M-V_bond_orders": [0.19]}, {"donor": "H₂O", "B3LYP-D4_lengths_Å": [2.396, 2.404, 2.413, 2.454], "ωB97M-V_bond_orders": [0.09, 0.08, 0.09, 0.08]}], "ωB97M-V_charges_e": {"Cd": 1.55, "C₂H₇NO": 0.04, "OH": -0.73, "H₂O, on average": 0.03}, "the_ligands'_movable_protons_are_on": {"alcohol O": 1}, "most_positive_proton": {"on": "O", "ωB97M-V_charge_e": 0.428, "B3LYP-D4_bond_length_Å": 0.971}, "ωB97M-V_levels_eV": {"highest filled": -9.807, "lowest empty": 0.445}, "ωB97M-V_dipole_D": 12.37, "ωB97M-V_SMD_solvation_energy_kJ_per_mol": -348.7, "CCSD_T1_diagnostic": 0.0113, "B3LYP-D4_zero_point_energy_kJ_per_mol": 547.9, "symmetry_number": 1, "searched": {"relaxations by the learned potential": 176, "constitutions ranked by DFT": 32, "forms that DFT began to relax": 9}, "other_forms": [{"form": "[Cd(C₂H₇NO)(OH)(H₂O)₂]⁺", "spin": "singlet", "shape": "square pyramidal", "donors": {"amine N of C₂H₇NO": 1, "alcohol OH of C₂H₇NO": 1, "OH": 1, "H₂O": 2}, "the_ligands'_movable_protons_are_on": {"alcohol O, bound to the centre": 1}, "free_energy_above_it_with_no_outer_waters_kJ_per_mol": {"ωB97M-V": -12.9, "PBE0-D3(BJ)": -12.9, "r²SCAN-D4": -2.9, "LC-ωPBE-D3(BJ)": -20.3}}, {"form": "[Cd(C₂H₇NO)(OH)(H₂O)]⁺", "spin": "singlet", "shape": "tetrahedral", "donors": {"amine N of C₂H₇NO": 1, "alcohol OH of C₂H₇NO": 1, "H₂O": 1, "OH": 1}, "the_ligands'_movable_protons_are_on": {"alcohol O, bound to the centre": 1}, "free_energy_above_it_with_no_outer_waters_kJ_per_mol": {"ωB97M-V": -8.7, "PBE0-D3(BJ)": -11.5, "r²SCAN-D4": 3.3, "LC-ωPBE-D3(BJ)": -19.6}}], "B3LYP-D4_harmonic_wavenumbers_cm⁻¹": "80i 75i 42 51 54 70 80 87 97 102 108 132 136 170 183 201 210 227 256 291 315 335 358 363 365 372 373 383 434 441 458 468 501 582 613 797 856 889 1008 1037 1095 1101 1117 1188 1304 1316 1389 1420 1447 1458 1498 1568 1570 1576 1584 1614 2755 3016 3033 3088 3106 3362 3472 3543 3751 3755 3755 3805 3809 3830 3832 3833", "B3LYP-D4_atoms_Å": "Cd 0.000 0.000 0.000; N 1.763 1.494 -0.319; C 2.325 2.214 0.846; C 1.306 3.097 1.559; O 0.290 2.381 2.254; H 1.446 2.171 -1.018; H 2.506 0.957 -0.773; H 2.730 1.470 1.548; H 3.162 2.861 0.528; H 1.851 3.707 2.296; H 0.845 3.790 0.831; O -1.520 1.475 0.643; O 1.478 -1.875 -0.346; O -1.556 -1.811 0.188; O 0.657 -0.317 2.342; O -0.443 -0.167 -2.357; H -1.740 2.042 -0.111; H -0.465 2.141 1.614; H 2.161 -1.897 0.344; H 1.970 -1.792 -1.179; H -1.136 -2.612 0.543; H -2.265 -1.600 0.817; H 0.597 0.645 2.568; H -0.053 -0.745 2.845; H -0.649 -1.081 -2.614; H 0.331 0.073 -2.892", "forms_compared_with_outer_waters": {"about": "Each is from its own search, and as DFT left it. Their free energies are by ωB97M-V and the learned potential's vibrations, and are unsure by about 10 kJ/mol. ", "forms": [{"form": "[Cd(C₂H₇NO)(OH)(H₂O)₄]⁺", "spin": "singlet", "shape": "octahedral", "donors": {"amine N of C₂H₇NO": 1, "OH": 1, "H₂O": 4}, "the_ligands'_movable_protons_are_on": {"alcohol O": 1}, "free_energy_kJ_per_mol": 0}, {"form": "[Cd(C₂H₇NO)(OH)(H₂O)₂]⁺", "spin": "singlet", "shape": "trigonal bipyramidal", "donors": {"amine N of C₂H₇NO": 1, "alcohol OH of C₂H₇NO": 1, "OH": 1, "H₂O": 2}, "the_ligands'_movable_protons_are_on": {"alcohol O, bound to the centre": 1}, "free_energy_kJ_per_mol": 13}]}, "its_clusters_with_outer_waters": [{"hydrogen_bonds_given_to_the_outer_waters": 9, "hydrogen_bonds_taken_from_them": 4, "ωB97M-V_charge_on_them_e": 0.23, "B3LYP-D4_bonds_to_the_centre_Å": {"amine N of C₂H₇NO": [2.34], "OH": [2.241], "H₂O": [2.362, 2.372, 2.428, 2.501]}, "ωB97M-V_chemical_potential_less_that_with_no_outer_waters_kJ_per_mol": -20.4}], "the_first_cluster's_B3LYP-D4_atoms_Å": "Cd 0.000 0.000 0.000; N 1.690 1.613 -0.140; C 2.096 2.383 1.054; C 0.989 3.280 1.598; O -0.101 2.582 2.190; H 1.433 2.264 -0.889; H 2.496 1.093 -0.492; H 2.421 1.678 1.833; H 2.958 3.032 0.817; H 1.430 3.927 2.373; H 0.618 3.938 0.791; O -1.619 1.497 0.402; O 1.818 -1.607 -0.074; O -1.465 -1.841 0.299; O 0.293 -0.092 2.483; O -0.283 -0.413 -2.308; H -1.781 2.047 -0.384; H -0.735 2.258 1.463; H 2.335 -1.462 0.755; H 2.399 -1.346 -0.841; H -0.950 -2.670 0.179; H -1.749 -1.819 1.242; H 0.194 0.883 2.614; H -0.544 -0.505 2.798; H -0.155 -1.370 -2.556; H 0.431 0.090 -2.784; O 0.064 -3.002 -2.997; H 0.962 -3.040 -3.391; H 0.153 -3.444 -2.123; O 1.642 0.854 -6.215; H 2.475 0.499 -6.564; H 0.964 0.235 -6.530; O -1.921 3.025 -2.090; H -2.238 2.231 -2.595; H -2.575 3.721 -2.246; O 0.335 -3.812 -0.363; H 0.638 -4.630 0.060; H 1.027 -3.123 -0.189; O -3.625 0.763 1.847; H -3.835 1.501 2.437; H -2.869 1.100 1.246; O 2.808 -1.140 2.430; H 3.440 -0.408 2.495; H 1.925 -0.729 2.596; O -2.172 -1.225 2.886; H -2.595 -1.720 3.604; H -2.802 -0.498 2.622; O 0.744 3.421 -2.473; H -0.240 3.355 -2.383; H 0.912 4.252 -2.941; O 1.661 1.047 -3.460; H 1.654 1.009 -4.444; H 1.380 1.957 -3.198; O 3.252 -0.867 -2.232; H 3.130 -1.603 -2.871; H 2.750 -0.120 -2.630; O -2.589 0.670 -3.252; H -1.765 0.206 -2.953; H -2.557 0.647 -4.220; O 2.681 -2.949 -4.042; H 2.748 -2.703 -4.979; H 3.190 -3.772 -3.964"}], "run_times": ["a search by a learned potential (OrbMol-v2, with a cheap continuum), with single points by B3LYP-D4 in C-PCM water in PySCF, 2 runs (3 to 30 atoms): 18 to 650 s each on 8 vCPUs (AMD EPYC).", "relaxation of the likeliest forms by B3LYP-D4 in C-PCM water, in PySCF, 6 runs (24 to 30 atoms): 152 to 898 s each on 8 vCPUs (AMD EPYC).", "a search by a learned potential (OrbMol-v2, with a cheap continuum), with single points and forces by B3LYP-D4 in C-PCM water in PySCF, 3 runs (29 to 30 atoms): 606 to 905 s each on 8 vCPUs (AMD EPYC, Intel Xeon).", "relaxation of the likeliest forms by B3LYP-D4 in C-PCM water, in PySCF (3 atoms): 17 s on 4 vCPUs (AMD EPYC).", "vibrations by B3LYP-D4 in C-PCM water, in PySCF (3 atoms): 5 s on 4 vCPUs (AMD EPYC).", "def2-TZVPD single points in PySCF, in four functionals in SMD water, and in ωB97M-V also in C-PCM and a vacuum, 9 runs (3 to 27 atoms): 11 to 895 s each on 4 vCPUs (AMD EPYC, Intel Xeon).", "vibrations by B3LYP-D4 in C-PCM water, in PySCF, 6 runs (17 to 27 atoms): 205 to 812 s each on 16 vCPUs (AMD EPYC, Intel Xeon).", "a search for forms with more bound waters by a learned potential (OrbMol-v2, with a cheap continuum), with single points by B3LYP-D4 in C-PCM water in PySCF, 2 runs (29 to 30 atoms): 119 to 120 s each on 8 vCPUs (AMD EPYC).", "a search of outer waters by a learned potential (OrbMol-v2, with a cheap continuum), 5 runs (56 to 65 atoms): 1,132 to 1,796 s each on 32 vCPUs (AMD EPYC).", "relaxation with outer waters by B3LYP-D4 in C-PCM water, in PySCF, 4 runs (56 to 63 atoms): 705 to 1,990 s each on 16 vCPUs (AMD EPYC, Intel Xeon).", "def2-TZVPD single points in PySCF, in three functionals in SMD water, 4 runs (60 to 65 atoms): 680 to 1,107 s each on 32 vCPUs (AMD EPYC, Intel Xeon).", "vibrations with outer waters by B3LYP-D4 in C-PCM water, in PySCF, 6 runs (60 to 62 atoms): 1,743 to 2,473 s each on 32 vCPUs (AMD EPYC, Intel Xeon).", "def2-TZVPD single points in PySCF, in three functionals in SMD water (56 atoms): 1,090 s on 16 vCPUs (AMD EPYC).", "relaxation with outer waters by B3LYP-D4 in C-PCM water, in PySCF (65 atoms): 859 s on 32 vCPUs (Intel Xeon)."]}